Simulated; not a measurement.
{"formula": "Ag3PtRh3O8", "space_group": "C2/m", "property": "electric field gradients and quadrupole couplings", "method": {"name": "r²SCAN", "program": "dft", "known_error": "In our tests on 74 crystals, 83 quadrupole couplings of various elements lay typically 10% from the measured ones, and within 25% four times in five, though small ones can be far off."}, "notes": ["The gradients are for atoms at rest. Vzz is the tensor's principal value of largest size. A coupling is the size of eQVzz/h, for the isotope's tabulated quadrupole moment Q (Stone, IAEA, INDC(NDS)-0833, 2021). A site's number counts its element's sites in the structure's order.", "Spin–orbit coupling is left out, which can move the gradients at and beside Pt. In our tests it moved some heavy elements' by next to nothing, and Bi's in Bi₂Se₃ by over half.", "The remaining notes are on the crystal's structure and ground state.", "r²SCAN puts Cu's and Ag's filled d levels too high, so such a compound's gap is typically 0.8 to 1.5 eV too narrow, and can close."], "caution": "Some of these results are doubtful; see the notes after them.", "values": {"sites": {"Ag1": {"Vzz_1e21_V_per_m2": -17.3, "asymmetry": 0.1}, "Ag2": {"Vzz_1e21_V_per_m2": -16.7, "asymmetry": 0.14}, "Pt": {"Vzz_1e21_V_per_m2": null}, "Rh1": {"Vzz_1e21_V_per_m2": -2.71, "asymmetry": 0.04}, "Rh2": {"Vzz_1e21_V_per_m2": -5.3, "asymmetry": 0.77}, "O1": {"Vzz_1e21_V_per_m2": 1.17, "asymmetry": 0.55, "Vzz_axis": "at 38° to its shortest bond (to Rh)", "isotope": "17O", "quadrupole_coupling_size_MHz": 0.727, "highest_NQR_line_MHz": 0.207}, "O2": {"Vzz_1e21_V_per_m2": -6.1, "asymmetry": 0.95, "Vzz_axis": "at 75° to its shortest bond (to Pt)", "isotope": "17O", "quadrupole_coupling_size_MHz": 3.78, "highest_NQR_line_MHz": 1.01}, "O3": {"Vzz_1e21_V_per_m2": 3.83, "asymmetry": 0.34, "Vzz_axis": "towards a neighbouring Pt", "isotope": "17O", "quadrupole_coupling_size_MHz": 2.37, "highest_NQR_line_MHz": 0.697}}}, "structure": {"cell": {"a": 10.671, "b": 6.165, "c": 7.183, "beta": 120.31}, "sites": [["Ag", "2a", 0, 0, 0], ["Ag", "4e", 0.25, 0.25, 0], ["Pt", "2d", 0, 0.5, 0.5], ["Rh", "2c", 0, 0, 0.5], ["Rh", "4f", 0.25, 0.25, 0.5], ["O", "4i", 0.1114, 0, 0.3373], ["O", "4i", 0.3887, 0, 0.6607], ["O", "8j", 0.1372, 0.2518, 0.6609]], "relaxed_in": "r²SCAN", "starting_structure": "a calculated one from the Alexandria database"}, "ground_state": {"method": "r²SCAN", "program": "dft", "energy_above_hull_meV_per_atom": 49, "magnetic_order": "none"}, "notes_on_the_results": {"notes": ["In 10²¹ V/m², Vzz comes out as −15.4 (asymmetry 0.28) at Pt. That isn't given as a value, since it's what is left of large parts that cancel, on which our codes have disagreed.", "By Löwdin's projections, O1's p orbital along the axis of Vzz holds 1.65 electrons, and the two across it 1.65 each on average; O2's p orbital along the axis of Vzz holds 1.74 electrons, and the two across it 1.58 each on average; O3's p orbital along the axis of Vzz holds 1.59 electrons, and the two across it 1.67 each on average. These counts move charge from anions to cations, so they compare only between sites with like neighbours, and to about 0.03 electron. In our tests an imbalance of under 0.2 electron followed the gradient poorly.", "Where the asymmetry is near 1, Vzz's sign and axis say little."]}, "run_times": {"this_property": ["r²SCAN single point with electric field gradients (15 atoms, 180 k-points): 21 s on 4 vCPUs (AMD EPYC).", "r²SCAN single point (15 atoms, 180 k-points): 29 s on 4 vCPUs (AMD EPYC).", "Together these used 3.3 vCPU-minutes."]}}